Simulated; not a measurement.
{"material": "amorphous Zr₆₁Nb₃₉ oxide", "nominal_atomic_percent": {"Nb": 12.21, "O": 68.7, "Zr": 19.09}, "how_its_cells_were_made": "The learned potential PET-MAD-S 1.6 cooled 6 melts of about 99 atoms (starting temperature 3700 to 4100 K) at 82 to 91 K/ps, with its pressure corrected to DFT's, to 45% of their starting temperature, and then to 300 K in a few ps. VASP, in r²SCAN+rVV10 without spin, then relaxed each glass's atoms and volume at 0 K. Springs kept the hot anions from pairing. So fast a quench leaves more disorder than a real glass has, and the composition may really crystallise or unmix.", "cell": "Number 3 of 6. One cell's values scatter about the glass's.", "atoms_in_the_cell": {"Nb": 12, "O": 68, "Zr": 19}, "structure": {"method": "A learned potential's quench, last relaxed in r²SCAN+rVV10 by our DFT code.", "cubic_cell_side_angstrom": 10.922, "positions_angstrom": {"Nb": [[3.36, 6.83, 6.76], [1.82, 7.5, 10.44], [7.69, 9.83, 0.57], [9.26, 8.1, 3.91], [2.33, 8.11, 3.17], [8.67, 1.69, 2.43], [5.66, 9.05, 7.37], [8.1, 6.83, 8.39], [3.31, 10.76, 1.6], [0.15, 4.48, 3.67], [7.28, 2.19, 5.3], [10.4, 0.03, 9.39]], "O": [[8.88, 1.1, 9.02], [3.96, 9.47, 3.19], [7.51, 8.69, 4.12], [10.39, 0.64, 2.63], [9.18, 8.9, 2.14], [9.84, 6.82, 7.76], [7.35, 5.76, 7.18], [5.36, 9.68, 5.53], [5.01, 4.1, 10.69], [10.79, 3.8, 10.9], [2.91, 6.5, 2.59], [3.43, 9.12, 7.18], [9.2, 6.23, 3.84], [7.38, 3.14, 9.77], [1.91, 3.86, 7.81], [0.86, 6.04, 9.68], [8.81, 5.42, 9.79], [9.98, 8.69, 5.52], [5.16, 2.86, 8.29], [5.32, 10.86, 8.13], [1.12, 10.81, 8.12], [7.72, 4.08, 5.25], [7.05, 2.88, 2.85], [6.84, 0.12, 10.45], [5.38, 3.19, 5.23], [3.8, 10.49, 10.76], [5.27, 7.23, 6.64], [9.01, 2.08, 0.72], [7.61, 8.24, 10.44], [1.67, 10.37, 2.81], [4.91, 8.6, 9.11], [7.41, 8.55, 7.67], [1.26, 10.25, 5.45], [6.08, 9.0, 1.47], [3.56, 6.87, 10.91], [2.2, 8.8, 1.16], [0.4, 5.5, 2.13], [2.55, 4.05, 0.03], [10.0, 9.47, 8.34], [3.07, 1.12, 4.3], [9.53, 10.17, 0.04], [2.85, 8.08, 4.97], [3.73, 5.43, 5.67], [1.96, 8.8, 9.23], [7.39, 1.6, 7.02], [5.77, 6.05, 1.2], [0.42, 5.12, 5.41], [0.06, 7.73, 0.43], [7.6, 0.08, 2.29], [4.21, 3.87, 2.71], [4.95, 0.62, 2.2], [8.4, 5.23, 1.33], [1.25, 3.05, 3.4], [3.16, 0.78, 6.95], [0.84, 0.15, 0.0], [9.97, 3.93, 7.81], [2.82, 1.84, 9.41], [0.47, 1.9, 5.78], [6.37, 6.29, 9.53], [8.74, 1.43, 4.52], [0.43, 8.17, 3.22], [6.08, 0.87, 4.45], [2.56, 1.56, 1.53], [1.42, 7.19, 7.02], [0.25, 1.94, 9.19], [3.54, 5.85, 8.34], [9.52, 3.54, 3.21], [6.25, 5.9, 4.05]], "Zr": [[9.42, 3.11, 9.5], [3.26, 10.51, 8.78], [10.27, 5.73, 0.4], [6.06, 9.97, 3.45], [3.7, 3.85, 9.1], [7.73, 4.84, 3.25], [0.45, 9.01, 6.92], [1.52, 1.89, 7.41], [5.86, 5.18, 5.76], [0.95, 1.08, 4.04], [1.47, 2.32, 10.91], [0.39, 5.3, 7.44], [5.54, 7.7, 10.82], [6.56, 1.49, 8.81], [0.12, 9.66, 1.53], [3.89, 5.09, 1.27], [4.64, 2.21, 3.58], [6.92, 4.86, 10.78], [3.32, 10.25, 5.41]]}}, "density": {"method": "The volume that VASP's r²SCAN+rVV10 gave after the learned potential's quench.", "known_error": "It was 4% from the measured density (root mean square) in 45 oxide glasses and dense films.", "g_per_cm3": 5.02}, "thermal_conductivity": {"method": "Calculated by the harmonic theory of Allen and Feldman, in r²SCAN+rVV10 without spin, by our plane-wave PAW DFT code. That relaxed the cell's atoms again at its volume, to 0.003 eV/Å, and found its force constants by perturbation theory, at 500 eV and Γ. They were interpolated to 4×4×4 wavevectors, with the long-ranged forces of the Born charges. A mode's diffusivity sums its couplings to the others by the heat flux, and we gave that sum's delta function a Gaussian's standard deviation of 1.1 meV, which is four spacings of the lower half of the modes. The modes have Bose–Einstein statistics, and the structure is frozen at every temperature. Anharmonicity, the long free paths of sound waves, any electrons' heat and a film's interfaces are left out.", "known_error": "It usually reads low, and it failed its check on films. For about 55 bulk oxide glasses at room temperature, it gave a median 0.8 of the measured value, and 0.65 to 1.1 for eight in ten. About a quarter of those were measured as diffusivities, which we multiplied by our own heat capacities. For 19 oxide and nitride films the median was 0.8 too, but that range was 0.5 to 1.6, and it predicted the changes between one laboratory's films no better than assuming none. In–Zn and In–Ga–Zn oxides read 0.45 to 0.75, and no oxide of Hf or Zr could be checked. Other temperatures are nearly unchecked, and the cold values can be much lower still, as Si₃N₄'s was at 100 K.", "at_300_k_w_per_m_k": 0.895, "along_x_y_and_z_at_300_k_w_per_m_k": [0.883, 0.917, 0.885], "by_temperature_w_per_m_k": {"100 K": 0.433, "150 K": 0.608, "200 K": 0.736, "250 K": 0.828, "300 K": 0.895, "400 K": 0.981, "500 K": 1.03, "600 K": 1.06}}, "dielectric_response": {"method": "Perturbation theory in r²SCAN+rVV10 by our DFT code, on a shifted 2×2×2 mesh, with the ions' part from the harmonic modes at Γ. One soft mode can dominate that part in a cell.", "known_error": "These weren't themselves checked against measurements. In 356 oxide cells both constants were a median 2% above those of a method in VASP, whose static constant erred by about 25% against measured oxides. That one was 1.6 to 1.8 times too high for five of nine films with much La or Zr, and only 0.4 to 0.6 of the four highest measured constants, those of Nb₂O₅, SrTa₂O₆, LaLuO₃ and a bismuth borate.", "electronic_dielectric_constant": 4.63, "static_dielectric_constant": 21.7, "mean_born_charges_e": {"Nb": 5.76, "O": -2.52, "Zr": 5.39}}, "run_times": ["r²SCAN+rVV10 relaxation, perturbation theory with a field and Allen–Feldman sums in our DFT code (99 atoms): 623 s on 16 vCPUs (AMD EPYC)."]}